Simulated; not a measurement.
{"formula": "MnFe2AuN", "space_group": "P4/mmm", "property": "surface energy and work function", "of": {"face": "(1 0 1)", "termination": "half a plane of MnFe, with FeAuN at 1.40 Å beneath it as cut"}, "method": {"name": "r²SCAN on a slab", "program": "dft", "known_error": "In our r²SCAN tests on four faces of Fe and Ni, work functions were 0.25 to 1.0 eV too low, and Fe's mean surface energy matched measurement; other magnets' are untested."}, "notes": ["The slab was started in the crystal's magnetic order, and no other was tried at the face.", "The surface stress is rough: in our test on one face of a metal, it went from 0.8 to 1.9 N/m with the mesh and the thickness.", "The moments are sizes, for each element's outermost atoms, however deep those lie. Each is within a sphere whose radius is about 0.4 of its atom's shortest bond, so a change in that bond at the face changes the value by that alone.", "The cut leaves half of one plane on each side, and a face that ends in a whole plane can have very different values.", "The cut breaks 27.8 Mn–Fe (2.80 Å), 18.5 Fe–Au (2.80 Å), 9.3 Fe–Fe (2.72 Å), 9.3 Mn–Au (2.72 Å), 4.6 Fe–N (1.93 Å) and 4.6 Mn–N (2.04 Å) bonds per nm², for the two new faces together.", "The slab is bare and stoichiometric. A learned potential (PET-OMat) chose its cut and starting positions, from which r²SCAN relaxed it. A reconstruction may have been missed, and no other thickness was tried.", "The values leave out spin–orbit coupling.", "The remaining notes are on the crystal's structure and ground state.", "r²SCAN can give a metal moments that are too large, or that the real one lacks, and can choose the wrong order."], "structure": {"cell": {"a": 3.85, "c": 4.076}, "sites": [["Mn", "1a", 0, 0, 0], ["Fe", "2e", 0, 0.5, 0.5], ["Au", "1c", 0.5, 0.5, 0], ["N", "1b", 0, 0, 0.5]], "relaxed_in": "r²SCAN", "starting_structure": "a calculated one from the Open Quantum Materials Database", "slab": {"atoms": 40, "thickness_A": 11.2, "surface_cell": {"a": 5.61, "b": 7.7, "gamma": 90.0}}}, "values": {"surface_energy_J_per_m2": 1.97, "work_function_eV": 3.64, "tensile_surface_stress_averaged_over_directions_N_per_m": 0.7, "outer_atoms_move_out_from_slab_middle_A": {"Mn": -0.2, "Fe": -0.27}, "moment_within_spheres_of_topmost_atoms_μB": {"Mn": 3.64, "Fe": 2.88}, "their_moment_within_spheres_in_the_crystal_μB": {"Mn": 3.26, "Fe": 2.57}}, "ground_state": {"method": "r²SCAN", "program": "dft", "energy_above_hull_meV_per_atom": 34, "magnetic_order": "ferromagnetic"}, "notes_on_the_results": {"notes": ["Another cut of this face gives 1.93 J/m², as the mean of its two sides.", "Another cut of this face gives 1.94 J/m², as the mean of its two sides."]}, "run_times": {"this_property": ["The learned potential PET-OMat, first guess at the structure, which DFT may not use (5 atoms): 9 s on 4 vCPUs (AMD EPYC).", "The learned potential PET-OMat, screening and relaxations of candidate slabs, 3 runs (at most 96 atoms): from 20 s (1 face) to 1.7 min (12 faces) on 16 vCPUs, summing to 2.8 min.", "r²SCAN relaxation in a fixed cell, 5 runs (spin-polarised, cell with vacuum): from 29 s (15 atoms, 90 k-points, 5 steps) to 4.3 min (40 atoms, 35 k-points, 12 steps) on 16 vCPUs (AMD EPYC), summing to 10 min.", "r²SCAN single point, 10 runs (spin-polarised): from 14 s (5 atoms, 3,600 k-points) to 6.5 min (40 atoms, 75 k-points, cell with vacuum) on 16 vCPUs, summing to 14 min.", "Together these used 7.1 vCPU-hours.", "These runs were for 5 cuts of its faces together."]}}